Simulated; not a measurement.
{"formula": "ZrMn6Al6", "space_group": "Imm2", "property": "relaxed structure and formation energy", "method": {"name": "r²SCAN", "program": "dft", "known_error": "On magnetic metals in our tests, it missed measured formation enthalpies by 0.08 eV per atom and volumes by 2% on average. Its competing phases and elements may have used any of our builds. Put on one zero, their energies agreed within 0.13 meV per atom in nine of ten, but about one magnetic run in fifty ended in another state."}, "notes": ["A learned potential took the relaxation's first steps, and DFT finished it. No distortion of lower symmetry was looked for, except any that an order of spins or orbitals brings, so the crystal may be unstable against one.", "The hull is built from a list of measured and predicted phases of these elements, in the same method. Most of those were relaxed by a learned potential and then loosely by DFT, which in a few left the potential's cell as it was.", "In our tests the cohesive energies of 22 transition metals missed by 0.4 eV per atom on average, and a compound carries its elements' errors in proportion.", "The states at the Fermi level are averaged over about 0.1 eV.", "A label such as Mn1 counts that element's sites, in the structure's order.", "The formation energy is relative to ω-Zr (lower in r²SCAN than its usual form), antiferromagnetic δ-Mn (lower in r²SCAN than its usual form) and fcc Al.", "r²SCAN can give a metal moments that are too large, or that the real one lacks, and can choose the wrong order.", "r²SCAN's large moments on Mn made several metals' volumes over 5% too large in our tests."], "values": {"formation_energy_eV_per_atom": -0.298, "energy_above_hull_meV_per_atom": 56, "cohesive_energy_eV_per_atom": 3.88, "band_gap_eV": 0.0, "states_at_fermi_level_per_eV_per_atom": 0.38, "unenhanced_sommerfeld_coefficient_mJ_per_K2_per_mol_of_atoms": 0.91, "density_g_per_cm3": 4.99, "volume_Å3_per_atom": 14.93, "magnetic_order": "antiferromagnetic", "kind_of_order_is_decided_in_this_method": true, "net_moment_μB_per_formula_unit": 0.0, "dimensions_of_bonding": 3, "is_polar": true, "nearest_neighbours_Å": {"Mn–Mn": 2.48, "Mn–Al": 2.57, "Zr–Al": 2.95}, "neighbours": {"Zr": "8 Al (4 at 2.95, 2 at 3.07 and 2 at 3.09 Å) and 12 Mn at 3.25 to 3.36 Å", "Mn1": "4 Mn (2 at 2.48 and 2 at 2.63 Å), 6 Al at 2.61 to 2.77 Å and 2 Zr at 3.25 and 3.27 Å [distorted icosahedron]", "Mn2": "4 Mn (1 at 2.48, 2 at 2.54 and 1 at 2.63 Å), 6 Al at 2.57 to 2.72 Å and 2 Zr at 3.33 and 3.36 Å [icosahedron]", "Al1": "6 Mn at 2.61 to 2.77 Å, 5 Al (1 at 2.75, 2 at 2.99 and 2 at 3.13 Å) and 1 Zr at 2.95 Å", "Al2": "6 Mn (2 at 2.57, 2 at 2.58 and 2 at 2.62 Å), 4 Al (1 at 2.86, 1 at 2.99 and 2 at 3.13 Å) and 2 Zr at 2.95 and 3.07 Å", "Al3": "6 Mn (2 at 2.64, 2 at 2.65 and 2 at 2.67 Å), 5 Al (1 at 2.69, 1 at 2.86 and 3 at 2.99 Å) and 1 Zr at 3.09 Å"}, "lowest_mixture_of_other_formulas": [{"formula": "MnAl", "space_group": "P4/mmm", "share_of_atoms": 0.615, "formation_energy_eV_per_atom": -0.324, "structure_is_from": "the Materials Project"}, {"formula": "Zr2MnAl3", "space_group": "P6_3/mmc", "share_of_atoms": 0.231, "formation_energy_eV_per_atom": -0.544, "structure_is_from": "OQMD"}, {"formula": "Mn3Al", "space_group": "I4/mmm", "share_of_atoms": 0.154, "formation_energy_eV_per_atom": -0.186, "structure_is_from": "our own calculations"}], "energy_above_that_mixture_meV_per_atom": 56}, "structure": {"cell": {"a": 8.643, "b": 8.857, "c": 5.069}, "sites": [["Zr", "2a", 0, 0, 0], ["Mn", "4c", 0.2371, 0, 0.4984], ["Mn", "8e", 0.2487, 0.2541, 0.7658], ["Al", "4c", 0.3412, 0, 0.9822], ["Al", "4d", 0, 0.1834, 0.5147], ["Al", "4d", 0, 0.348, 0.0299]], "relaxed_in": "r²SCAN", "before_relaxation": {"source": "a calculated one from the Materials Project", "space_group": "Immm", "cell": {"a": 5.053, "b": 8.382, "c": 8.545}, "sites": [["Zr", "2a", 0, 0, 0], ["Mn", "4j", 0.5, 0, 0.24], ["Mn", "8k", 0.25, 0.25, 0.25], ["Al", "4g", 0, 0.3438, 0], ["Al", "4h", 0, 0.3117, 0.5], ["Al", "4i", 0, 0, 0.3382]]}}, "notes_on_the_results": {"notes": ["The crystal's relaxation began in space group Immm with 13 atoms in the primitive cell, and didn't keep that symmetry.", "No other structure of this formula was found to lie lower."]}, "run_times": {"relaxation_and_ground_state": ["r²SCAN single point, 2 runs (13 atoms, spin-polarised): 16 s (48 k-points) and 91 s (256 k-points, light settings) on 4 vCPUs (Intel Xeon).", "r²SCAN relaxation, 2 runs (13 atoms, spin-polarised): 29 s (180 k-points, 6 steps) and 2.2 min (256 k-points, 7 steps) on 4 vCPUs (Intel Xeon).", "r²SCAN relaxation (26 atoms, 90 k-points, spin-polarised, 7 steps): 42 s on 16 vCPUs (AMD EPYC).", "r²SCAN single point, 21 runs: from 12 s (13 atoms, 256 k-points, spin-polarised, light settings) to 2.2 min (26 atoms, 224 k-points, spin-polarised) on 4 vCPUs, summing to 16 min.", "r²SCAN single point with band energies (26 atoms, 224 k-points, bands at 116 k-points, spin-polarised): 1.9 min on 16 vCPUs (AMD EPYC).", "Together these used 2.1 vCPU-hours."]}}